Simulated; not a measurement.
{"formula": "Li5Ce5Si4N12", "space_group": "P-4b2", "property": "band gap", "method": {"name": "HSE06, without phonons or spin–orbit coupling", "program": "dft", "known_error": "We have no test on such magnets, and in our tests on 44 magnetic insulators of 3d metals HSE06 missed the measured gap by 0.7 eV on average."}, "notes": ["The remaining notes are on the crystal's structure and ground state.", "r²SCAN leaves the 4f electron of trivalent Ce at the Fermi level, which can make an insulator a metal. A partly filled 4f shell has several states in r²SCAN, and a calculation can end in one that is up to 0.1 eV per atom above the lowest.", "r²SCAN can choose the wrong magnetic order, or give one to a crystal that really has none."], "caution": "The crystal's structure or ground state is in some doubt; see the notes after the results.", "structure": {"cell": {"a": 10.942, "c": 5.546}, "sites": [["Li", "2c", 0, 0.5, 0], ["Li", "8i", 0.114, 0.2929, 0.1455], ["Ce", "2d", 0, 0.5, 0.5], ["Ce", "8i", 0.1183, 0.8796, 0.2686], ["Si", "8i", 0.1104, 0.7323, 0.7625], ["N", "4g", 0.2133, 0.7133, 0], ["N", "4h", 0.1718, 0.6718, 0.5], ["N", "8i", 0.0316, 0.333, 0.8013], ["N", "8i", 0.1054, 0.8926, 0.7339]], "relaxed_in": "r²SCAN", "starting_structure": "a calculated one from the Materials Project"}, "values": {"band_gap_eV": 2.36, "gap_type": "direct", "valence_top_at": "M", "conduction_bottom_at": "M", "least_direct_gap_eV": 2.36}, "ground_state": {"method": "r²SCAN", "program": "dft", "energy_above_hull_meV_per_atom": 11, "band_gap_eV": 0.39, "magnetic_order": "ferromagnetic", "kind_of_order_is_decided_in_this_method": false}, "notes_on_the_results": {"notes": ["Both edges belong to the majority spin.", "The valence bands are as high at X, to within 0.01 eV.", "The remaining notes are on the crystal's structure and ground state.", "The magnetic order is undecided, since the lowest states are too close to rank with confidence."]}, "run_times": {"this_property": ["HSE06 single point with band energies (52 atoms, 12 k-points, bands at 4 k-points, spin-polarised): 86 min on 32 vCPUs (AMD EPYC)."]}}